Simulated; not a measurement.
{"formula": "MgPt(BO3)2", "space_group": "R-3", "property": "infrared spectrum", "method": {"name": "r²SCAN, from the harmonic vibrations at Γ and the Born charges", "program": "dft", "known_error": "In our tests of r²SCAN on 200 measured infrared and Raman lines of 41 crystals, half of the frequencies were within 1.6% and nine in ten within 7%, soft ones worst, but no intensity was compared with a measurement."}, "notes": ["By symmetry, the optical modes are 4Ag + 4Eg, seen in Raman spectra alone; and 5Au + 5Eu, seen in infrared spectra alone.", "Only a few kinds of bond are examined in naming a mode's motion, so it may also stretch others.", "The lines are at their harmonic, transverse frequencies. Stability away from Γ wasn't calculated. Intensities are areas, averaged over directions and for a mole of the formula as it's written. A relative one has the largest as 100, and is null where symmetry forbids the line. Brackets give the direction of the field that is absorbed. Only the main shares of the kinetic energy are given.", "The values leave out spin–orbit coupling.", "The remaining notes are on the crystal's structure and ground state.", "In our tests on compounds of Rh, Ir, Pd, Pt or Au with oxygen or a halogen, the gap in r²SCAN was typically 30 to 50% narrower than HSE06's, which may itself be too wide."], "values": {"infrared_active_lines": 10, "strongest_line_cm-1": 1235, "its_intensity_km_per_mol": 6451, "total_intensity_km_per_mol": 8981, "highest_polar_longitudinal_frequency_cm-1": 1382, "lines": [{"frequency_cm-1": 261, "symmetry": "Eu (⊥ c)", "relative_intensity": 2, "raman_active": false, "kinetic_energy": "O 72%, Mg 18%", "motion": "turns BO₃ groups"}, {"frequency_cm-1": 282, "symmetry": "Eg", "relative_intensity": null, "raman_active": true, "kinetic_energy": "O 88%", "motion": "shifts BO₃ groups"}, {"frequency_cm-1": 297, "symmetry": "Au (∥ c)", "relative_intensity": 3, "raman_active": false, "kinetic_energy": "O 74%, Pt 17%"}, {"frequency_cm-1": 298, "symmetry": "Eu (⊥ c)", "relative_intensity": 1, "raman_active": false, "kinetic_energy": "Mg 64%, O 23%"}, {"frequency_cm-1": 321, "symmetry": "Au (∥ c)", "relative_intensity": 3, "raman_active": false, "kinetic_energy": "Mg 85%", "motion": "stretches Mg–O"}, {"frequency_cm-1": 342, "symmetry": "Ag", "relative_intensity": null, "raman_active": true, "kinetic_energy": "O 84%, B 16%", "motion": "shifts BO₃ groups"}, {"frequency_cm-1": 440, "symmetry": "Eg", "relative_intensity": null, "raman_active": true, "kinetic_energy": "O 91%", "motion": "turns BO₃ groups"}, {"frequency_cm-1": 453, "symmetry": "Eu (⊥ c)", "relative_intensity": 13, "raman_active": false, "kinetic_energy": "O 55%, Pt 20%"}, {"frequency_cm-1": 477, "symmetry": "Au (∥ c)", "relative_intensity": 1, "raman_active": false, "kinetic_energy": "O 57%, B 31%"}, {"frequency_cm-1": 497, "symmetry": "Ag", "relative_intensity": null, "raman_active": true, "kinetic_energy": "O 72%, B 28%", "motion": "turns BO₃ groups"}, {"frequency_cm-1": 679, "symmetry": "Eg", "relative_intensity": null, "raman_active": true, "kinetic_energy": "O 93%", "motion": "bends BO₃ groups"}, {"frequency_cm-1": 693, "symmetry": "Eu (⊥ c)", "relative_intensity": 7, "raman_active": false, "kinetic_energy": "O 93%", "motion": "bends BO₃ groups"}, {"frequency_cm-1": 726, "symmetry": "Au (∥ c)", "relative_intensity": 9, "raman_active": false, "kinetic_energy": "B 58%, O 40%", "motion": "bends BO₃ groups"}, {"frequency_cm-1": 736, "symmetry": "Ag", "relative_intensity": null, "raman_active": true, "kinetic_energy": "B 56%, O 44%", "motion": "bends BO₃ groups"}, {"frequency_cm-1": 932, "symmetry": "Ag", "relative_intensity": null, "raman_active": true, "kinetic_energy": "O 100%", "motion": "stretches B–O symmetrically"}, {"frequency_cm-1": 956, "symmetry": "Au (∥ c)", "relative_intensity": 0, "raman_active": false, "kinetic_energy": "O 99%", "motion": "stretches B–O symmetrically"}, {"frequency_cm-1": 1235, "symmetry": "Eu (⊥ c)", "relative_intensity": 100, "raman_active": false, "kinetic_energy": "B 73%, O 27%", "motion": "stretches B–O antisymmetrically"}, {"frequency_cm-1": 1294, "symmetry": "Eg", "relative_intensity": null, "raman_active": true, "kinetic_energy": "B 73%, O 27%", "motion": "stretches B–O antisymmetrically"}]}, "structure": {"cell": {"a": 4.661, "c": 14.709}, "sites": [["Mg", "3a", 0, 0, 0], ["Pt", "3b", 0, 0, 0.5], ["B", "6c", 0, 0, 0.2441], ["O", "18f", 0.0046, 0.2971, 0.2469]], "relaxed_in": "r²SCAN", "starting_structure": "a calculated one, made by putting other elements into a structure from the Materials Project or the Crystallography Open Database and relaxing it with the learned potential PET-OMat"}, "ground_state": {"method": "r²SCAN", "program": "dft", "energy_above_hull_meV_per_atom": 1, "magnetic_order": "none"}, "notes_on_the_results": {"notes": ["The Born charges, as means over directions and each element's atoms, are 2.43 for Mg, 3.10 for Pt, 2.39 for B and −1.72 for O. A line's dipole needn't follow from the mean Born charges, since their principal values run from 2.39 to 3.46 for Pt, from 0.84 to 3.16 for B and from −2.78 to −0.87 for O."]}, "run_times": {"this_property": ["r²SCAN DFPT Γ-point phonons, permittivity and Born charges with their ground state (10 atoms, 196 k-points, further k-points of its own for the field's response): 21 s on 16 vCPUs (Intel Xeon)."]}}